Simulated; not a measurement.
{"formula": "Cu3Ni4NbO12", "space_group": "Im-3", "property": "Bader charges", "method": {"name": "r²SCAN+U (U = 3 eV on Cu and 2.4 eV on Ni), with Bader's analysis of the density", "program": "our DFT code", "known_error": "In our tests on over 100 crystals, our DFT code's and VASP's mean charges of an element differed by 0.01 e in the median, and by about 0.3 e at most, in perchlorates, where our DFT code's match a calculation with all the electrons."}, "notes": ["A Bader charge is not an oxidation state: in a salt it's usually smaller, and in an alloy it also counts how the atoms share the space.", "Our own script averages the atoms' charges, and gives any maximum of the density on a bond between two like atoms of a non-metal or metalloid to those atoms.", "Electrons between the atoms, as in an electride, count as an atom's unless the density has a maximum there.", "The remaining notes are on the crystal's structure and ground state.", "r²SCAN+U can choose the wrong magnetic order, or give one to a crystal that really has none."], "caution": "The crystal's structure or ground state is in some doubt; see the notes after the results.", "structure": {"cell": {"a": 7.14}, "sites": [["Cu", "6b", 0, 0.5, 0.5], ["Ni", "8c", 0.25, 0.25, 0.25], ["Nb", "2a", 0, 0, 0], ["O", "24g", 0, 0.1667, 0.287]], "relaxed_in": "r²SCAN+U (U = 3 eV on Cu and 2.4 eV on Ni)", "starting_structure": "a calculated one from the Open Quantum Materials Database"}, "values": {"mean_charges_e": {"Cu": 1.21, "Ni": 1.48, "Nb": 2.71, "O": -1.02}, "mean_basin_volumes_Å3": {"Cu": 9.6, "Ni": 7.0, "Nb": 9.7, "O": 9.6}}, "ground_state": {"method": "r²SCAN+U", "program": "our DFT code", "energy_above_hull_meV_per_atom": 180, "magnetic_order": "ferromagnetic"}, "notes_on_the_results": {"notes": ["The remaining notes are on the crystal's structure and ground state.", "The Ni ions lie on a symmetry axis and, by a rough count from the net moment, may have their d level partly filled, and no run started from a Jahn–Teller distortion that alternates from ion to ion. So r²SCAN+U could have missed a gap that needs such a distortion, or an order of the orbitals or charges.", "The crystal comes out as a metal with its U, which suits insulators: a U favours moments, and an order of charges or orbitals that would open a gap can be missed."]}, "run_times": {"this_property": ["Our DFT code, r²SCAN+U single point with Bader charges (20 atoms, 8×8×8 k-mesh, spin-polarised): 28 s on 16 vCPUs (AMD EPYC)."]}}